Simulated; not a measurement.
{"formula": "CrMn3N", "space_group": "Pmn2_1", "property": "a calculation that gave no result", "of": {"calculation": "magnetocrystalline anisotropy", "settings": {"functional": "r2SCAN", "self-consistent": false}}, "method": {"name": "magnetocrystalline anisotropy, for the crystal as relaxed in r²SCAN", "program": "dft"}, "notes": ["The remaining notes are on the crystal's structure and ground state.", "A non-collinear magnetic order, of which none was calculated, may be lower.", "r²SCAN can give a metal moments that are too large, or that the real one lacks, and can choose the wrong order.", "r²SCAN's large moments on Mn made several metals' volumes over 5% too large in our tests."], "structure": {"cell": {"a": 5.724, "b": 4.784, "c": 4.531}, "sites": [["Cr", "2a", 0, 0.1777, 0], ["Mn", "2a", 0, 0.8242, 0.4797], ["Mn", "4b", 0.2504, 0.6905, 0.9772], ["N", "2a", 0, 0.496, 0.7304]], "relaxed_in": "r²SCAN", "starting_structure": "a calculated one from the Alexandria database"}, "ground_state": {"method": "r²SCAN", "program": "dft", "energy_above_hull_meV_per_atom": 92, "magnetic_order": "ferrimagnetic", "kind_of_order_is_decided_in_this_method": false}, "notes_on_the_results": {"notes": ["The anisotropy is not settled, since the spins' response to spin–orbit coupling comes out unstable. An unstable response may be the method's fault, or the calculated collinear order may be no minimum.", "The remaining notes are on the crystal's structure and ground state.", "Against the structure on which the magnetic orders were first compared, the lowest one's relaxation shifts atoms by up to 0.09 Å."]}, "run_times": {"this_calculation": ["r²SCAN single point with force-theorem magnetic anisotropy, stopped by an error, 3 runs (10 atoms, 400 k-points, spin-polarised): 93 s to 3.6 min each on 16 vCPUs (Intel Xeon), summing to 7.3 min."]}}